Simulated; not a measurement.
{"property": "adsorption energy", "adsorbate": "CH3", "adsorbate_name": "methyl radical", "adsorbate_formula": "CH3", "surface": "bare Mo(110)", "series": ["Adsorption of CHx on bare Mo(110), changing the number of H", "Adsorption of the radicals CH3, NH2, OH and F on bare Mo(110), changing the element", "Adsorption of CH3 on the close-packed faces of bare metals, changing the metal", "Adsorption of CH3 on the metals, nitrides and oxides that meet in selective deposition, changing the surface"], "definition": "The energy of the slab with one adsorbate, less those of the relaxed clean slab and the free adsorbate, so that a negative one means binding. It has no zero-point, thermal or spin–orbit term.", "method": "Plane-wave PAW DFT, with a dipole correction and Gaussian smearing of 0.2 eV, extrapolated to none. r²SCAN+rVV10 relaxed the slabs at a cutoff of 570 eV with a Γ-centred 3×3 mesh. rev-vdW-DF2, vdW-DF2 and RPBE each relaxed the lowest structure and its references again, with no search of its own (so a looser form may be lower in it) and with the slab scaled to its own lattice, at 510 eV (570 for vdW-DF2). The free adsorbate is in a box, at Γ with 0.01 eV of smearing. The DFT code's cutoffs are the middle of a smooth edge, and its single points have its search for lower electronic states. The slab's runs have no spin, and that with the adsorbate was tested for a magnetic state.", "slab": "The slab was cut from the bulk crystal, with 4 atomic layers. The lowest 2 are held at the bulk's places. Its cell has 64 Mo, and one adsorbate on one side, which is 0.89 per nm².", "search": "The learned potential PET-MAD with D3 and another learned potential proposed poses from 208 starts and 48 further moves. DFT took a few steps in 6 trials, and went on to relax 1. The search was for the whole molecule, and didn't look for its reactions, whose products may lie much lower. Starts were put in contact, so a barrier may lie between the gas and a structure here.", "known_errors": "Against 21 measured energies of atoms, CH₃, CO and NO on late transition metals, most at a higher coverage than ours, r²SCAN+rVV10 failed our check. It missed them by 0.55 eV on average (23% of their mean), always binding too strongly, and changes between like cases by 0.14 eV (38%). The other methods' errors in the energies were 20% in rev-vdW-DF2, 8% in vdW-DF2 and 8% in RPBE. For CO and NO alone r²SCAN+rVV10's error was 51%, and it put CO on another site on 4 of 5 metals where it is measured on top. Against the RPA on its own structures, on Cu, Ru, Mo and TiN, r²SCAN+rVV10 bound molecules more strongly by 0.42 eV on average (44%, in 38 cases), and atoms and radicals by 0.45 eV (12%, in 17). rev-vdW-DF2 did so by 21% and 13%. In 70 random cases, two searches that were at least as thorough as this one differed by over 0.05 eV in five (by up to 1.2 eV, or about 50%), and in a sixth only one of them found a minimum with the molecule whole. So a lower structure is missed in a few per cent or more. In 25 cases, 1.3 to 2 times the area moved the energy by 0.02 eV on average (1%), and 0.19 at most. On ten metallic faces two more held layers moved CO's and O's energies by 0.06 eV on average (2%), and by 0.13 at most.", "adsorption_energy_eV": {"r²SCAN+rVV10": -2.65, "rev-vdW-DF2": -2.69, "vdW-DF2": -1.96, "RPBE": -2.07}, "agreement": "The 4 functionals agree on the sign. They span 0.73 eV, or 28% of r²SCAN+rVV10's value.", "in_r²SCAN+rVV10": {"geometry": {"about": "A bond here is a distance within 0.4 Å of the sum of two covalent radii, or 0.3 Å with H.", "binding": "Its C is bonded to 3 Mo of the surface, in a hollow with no atom of the next layer beneath it.", "bonds_to_the_surface": {"adsorbate C (which had bonds to 3 H) to surface Mo": {"ang": [2.28, 2.43, 2.43], "bond_index_ICOBI": [0.4, 0.25, 0.25]}}, "height_of_its_lowest_C_over_the_outermost_Mo_ang": 1.75, "its_most_changed_bonds_free_and_adsorbed_ang": {"C–H": [[1.078, 1.12], [1.078, 1.12], [1.078, 1.108]]}, "angles_free_and_adsorbed_deg": {"at its bonded C": [[120.0, 120.0, 120.0], [104.0, 104.5, 104.5]]}, "largest_move_in_the_slab_but_for_H_ang": {"Mo": 0.08}, "shortest_distance_to_its_periodic_images_ang": 9.15}, "parts_of_the_energy_eV": {"straining_the_slab": 0.07, "straining_the_adsorbate": 0.6, "joining_the_two_in_those_shapes": -3.32}, "rVV10's_term_within_the_whole_eV": -0.2, "bader_charges_e": {"net_on_the_adsorbate's_atoms": -0.55, "at_its_closest_bonds_before_and_after": {"adsorbate C (which had bonds to 3 H)": [-0.1, -0.57], "surface Mo": [-0.07, 0.2]}}, "dipole_of_the_free_adsorbate_debye": 0.0, "work_function_clean_and_covered_eV": [4.74, 4.46], "d_band_centre_of_the_clean_site_from_the_fermi_level_eV": {"Mo": -0.22}, "moments_muB": {"free_adsorbate": 1.0, "clean_slab": 0.0, "slab_with_the_adsorbate": 0.0, "of_which_on_the_adsorbate_by_hirshfeld": 0.0}, "vibrations": {"about": "Harmonic and unscaled. The slab is fixed. Modes against the surface are rough, and those under 100 cm⁻¹ aren't listed.", "free_per_cm": [3295, 3294, 3111, 1401, 1401, 552], "adsorbed_per_cm": [2892, 2763, 2732, 1349, 1300, 1258, 587, 458, 444, 379, 245, 235], "change_of_zero_point_energy_on_adsorption_eV": 0.1}, "structure": {"about": "In Å, from the slab's nearest atom, with z along the outward normal.", "cell_ang": [[10.891, 0.0, 0.0], [-3.63, 10.268, 0.0], [0.0, 0.0, 24.0]], "adsorbate": ["C -0.26 -1.70 1.72", "H -0.22 -0.65 2.11", "H 0.51 -2.25 2.29", "H -1.24 -2.09 2.11"], "nearest_atoms_of_the_slab": ["Mo 0.00 0.00 0.00", "Mo -1.78 -2.52 0.00", "Mo 0.96 -2.57 0.00", "Mo -2.76 0.06 -0.05", "Mo 2.76 0.01 -0.05", "Mo -0.87 -5.13 -0.05", "Mo -0.88 2.56 -0.04", "Mo -4.49 -2.54 -0.04", "Mo 3.66 -2.55 -0.04", "Mo 1.84 -5.12 -0.04"]}}, "as_the_other_functionals_relaxed_it": {"rev-vdW-DF2": {"lattice_longer_by_percent": 0.1, "bond_from_its_C_to_Mo_ang": 2.29}, "vdW-DF2": {"lattice_longer_by_percent": 2.7, "bond_from_its_C_to_Mo_ang": 2.36}, "RPBE": {"lattice_longer_by_percent": 1.0, "bond_from_its_C_to_Mo_ang": 2.31}}, "orbital_levels_from_the_vacuum_eV": {"about": "An empty level within 1.2 eV of the vacuum is left out.", "r²SCAN+rVV10": {"free_adsorbate": {"highest_filled": -5.86, "lowest_empty": -2.01}}}, "runs_below": "They are those on the slab with its adsorbate, and any that ran out of memory. The references' had like inputs, and are left out with their warnings. The first steps were stopped after six on purpose, which the DFT code can call a failure.", "run_times": ["relaxations with a learned potential, and not DFT (68 atoms): 16 s on one shared H100.", "search for poses with the learned potential PET-MAD-S 1.6.0 and D3 (68 atoms): 576 s on 16 vCPUs (AMD EPYC).", "r²SCAN+rVV10 first steps from several poses in the DFT code, 2 runs (68 atoms): 907 to 1,592 s each on 8 vCPUs (AMD EPYC).", "r²SCAN+rVV10 forces at displaced structures, for vibrations, in the DFT code (68 atoms): 3,216 s on 8 vCPUs (AMD EPYC).", "r²SCAN+rVV10 single point (68 atoms): 1,112 s on 16 vCPUs (AMD EPYC).", "rev-vdW-DF2 relaxation (68 atoms): 265 s on 8 vCPUs (AMD EPYC).", "rev-vdW-DF2 single point (68 atoms): 133 s on 8 vCPUs (AMD EPYC).", "vdW-DF2 relaxation (68 atoms): 320 s on 8 vCPUs (AMD EPYC).", "vdW-DF2 single point (68 atoms): 151 s on 8 vCPUs (AMD EPYC).", "RPBE relaxation (68 atoms): 279 s on 8 vCPUs (AMD EPYC).", "RPBE single point (68 atoms): 112 s on 8 vCPUs (AMD EPYC)."]}